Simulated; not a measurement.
{"formula": "Au5ZnGa", "space_group": "Cmcm", "property": "relaxed structure and formation energy", "method": {"name": "r²SCAN", "program": "dft", "known_error": "On alloys and other crystals with few anions or none in our tests, it missed measured formation enthalpies by 0.05 eV per atom and volumes by 1.5% on average. Its competing phases and elements may have used any of our builds. Put on one zero, their energies agreed within 0.13 meV per atom in nine of ten, but about one magnetic run in fifty ended in another state."}, "notes": ["A learned potential took the relaxation's first steps, and DFT finished it. No distortion of lower symmetry was looked for, except any that an order of spins or orbitals brings, so the crystal may be unstable against one.", "The values with spin–orbit coupling rest on a further run, with no atom moved. All the others leave it out.", "The hull is built from a list of measured and predicted phases of these elements, in the same method. Most of those were relaxed by a learned potential and then loosely by DFT, which in a few left the potential's cell as it was.", "In our tests the cohesive energies of 22 transition metals missed by 0.4 eV per atom on average, and a compound carries its elements' errors in proportion.", "The states at the Fermi level are averaged over about 0.1 eV.", "A label such as Au1 counts that element's sites, in the structure's order.", "The formation energy is relative to fcc Au, hcp Zn and α-Ga.", "Our list of phases has no other structure of this formula, so none was compared."], "values": {"formation_energy_eV_per_atom": -0.129, "energy_above_hull_meV_per_atom": 23, "cohesive_energy_eV_per_atom": 3.19, "band_gap_eV": 0.0, "states_at_fermi_level_per_eV_per_atom": 0.27, "unenhanced_sommerfeld_coefficient_mJ_per_K2_per_mol_of_atoms": 0.64, "density_g_per_cm3": 15.34, "volume_Å3_per_atom": 17.32, "magnetic_order": "none", "formation_energy_with_spin_orbit_eV_per_atom": -0.134, "band_gap_with_spin_orbit_eV": 0.0, "states_at_fermi_level_with_spin_orbit_per_eV_per_atom": 0.27, "dimensions_of_bonding": 3, "is_polar": false, "nearest_neighbours_Å": {"Au–Ga": 2.47, "Au–Zn": 2.7}, "neighbours": {"Au1": "1 Ga at 2.47 Å, 2 Zn at 2.74 Å and 8 Au (4 at 2.88 and 4 at 2.94 Å)", "Au2": "2 Ga at 2.61 and 3.11 Å, 2 Zn at 2.70 and 2.85 Å and 8 Au at 2.83 to 3.10 Å", "Zn": "10 Au (4 at 2.70, 2 at 2.74 and 4 at 2.85 Å)", "Ga": "9 Au (1 at 2.47, 4 at 2.61 and 4 at 3.11 Å)"}, "shortest_distances_of_other_pairs_Å": {"Zn–Ga": 3.55}, "lowest_mixture_of_other_formulas": [{"formula": "Au3Zn", "space_group": "Cmce", "share_of_atoms": 0.571, "formation_energy_eV_per_atom": -0.149, "structure_is_from": "the Materials Project"}, {"formula": "Au3Ga2", "space_group": "Pnma", "share_of_atoms": 0.357, "formation_energy_eV_per_atom": -0.187, "structure_is_from": "Alexandria"}, {"formula": "Au", "share_of_atoms": 0.071}], "energy_above_that_mixture_meV_per_atom": 23}, "structure": {"cell": {"a": 7.464, "b": 5.947, "c": 10.927}, "sites": [["Au", "4c", 0, 0.0334, 0.25], ["Au", "16h", 0.1946, 0.3613, 0.1082], ["Zn", "4a", 0, 0, 0], ["Ga", "4c", 0, 0.6175, 0.25]], "relaxed_in": "r²SCAN", "before_relaxation": {"source": "a calculated one from the Alexandria database", "space_group": "Cmcm", "cell": {"a": 7.503, "b": 6.026, "c": 11.094}, "sites": [["Au", "4c", 0, 0.0384, 0.25], ["Au", "16h", 0.1957, 0.3613, 0.1085], ["Zn", "4a", 0, 0, 0], ["Ga", "4c", 0, 0.6223, 0.25]]}}, "notes_on_the_results": {"notes": ["The relaxed crystal is itself among the listed phases, one from Alexandria.", "No lower state came from starting with parallel spins."]}, "run_times": {"relaxation_and_ground_state": ["The learned potential PET-MAD, first guess at the structure, which DFT may not use (14 atoms): 12 s on 4 vCPUs (AMD EPYC).", "r²SCAN single point, 2 runs (14 atoms): 14 s (144 k-points, light settings) and 16 s (32 k-points, spin-polarised) on 4 vCPUs (AMD EPYC).", "r²SCAN single point, 3 runs (14 atoms): from 9 s (144 k-points, spin-polarised, light settings) to 12 s (432 k-points) on 16 vCPUs (AMD EPYC), summing to 32 s.", "r²SCAN relaxation (14 atoms, 180 k-points, 7 steps): 18 s on 16 vCPUs (AMD EPYC).", "r²SCAN single point with band energies (14 atoms, 192 k-points, bands at 182 k-points): 27 s on 16 vCPUs (AMD EPYC).", "r²SCAN single point with density of states (14 atoms, 72 k-points, 576-point k-mesh for the density of states): 15 s on 16 vCPUs (AMD EPYC).", "r²SCAN+SOC single point with density of states (14 atoms, 72 k-points, 576-point k-mesh for the density of states): 46 s on 16 vCPUs (AMD EPYC).", "Together these used 40 vCPU-minutes."]}}